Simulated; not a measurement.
{"formula": "Ni5Ga3", "space_group": "Cmmm", "property": "surface energy and work function", "of": {"face": "(1 1 0)", "terminations": ["Ni, with Ga at 0.28 Å beneath it as cut", "NiGa, with Ni at 1.12 Å beneath it as cut"]}, "method": {"name": "r²SCAN on a slab", "program": "dft", "known_error": "In our r²SCAN tests, work functions were 0.2 eV too low on average and up to 0.7 (37 faces of 16 crystals), and five elements' mean surface energies within 21% of measurement; compounds' are untested."}, "notes": ["The slab has no spin, so any moment that Ni would take up at the face is left out.", "The surface stress is rough: in our test on one face of a metal, it went from 0.8 to 1.9 N/m with the mesh and the thickness.", "The cut breaks 37.8 Ni–Ga (2.38 to 2.58 Å), 16.2 Ni–Ni (2.50 to 2.63 Å) and 10.8 Ga–Ga (2.79 Å) bonds per nm², for the two new faces together.", "The slab's two sides differ, so its energy and stress are their means, and any pair of numbers is in the order of the terminations.", "The slab is bare and stoichiometric. A learned potential (PET-OMat) chose its cut and starting positions, from which r²SCAN relaxed it, with its middle held. A reconstruction may have been missed, and no other thickness was tried."], "values": {"mean_surface_energy_J_per_m2": 1.88, "work_function_eV": [4.55, 4.63], "mean_tensile_surface_stress_averaged_over_directions_N_per_m": 2.6, "outer_atoms_move_out_from_slab_middle_A": [{"Ni": -0.22}, {"Ga": 0.05, "Ni": -0.16}]}, "structure": {"cell": {"a": 6.686, "b": 7.436, "c": 3.699}, "sites": [["Ni", "2a", 0, 0, 0], ["Ni", "4e", 0.25, 0.25, 0], ["Ni", "4h", 0.2749, 0, 0.5], ["Ga", "2b", 0.5, 0, 0], ["Ga", "4j", 0, 0.219, 0.5]], "relaxed_in": "r²SCAN", "starting_structure": "a measured one from the Crystallography Open Database", "slab": {"atoms": 24, "thickness_A": 14.9, "surface_cell": {"a": 3.7, "b": 5.0, "gamma": 90.0}}}, "ground_state": {"method": "r²SCAN", "program": "dft", "energy_above_hull_meV_per_atom": 0, "magnetic_order": "none"}, "notes_on_the_results": {"notes": ["Another cut of this face gives 1.84 J/m²."]}, "run_times": {"this_property": ["The learned potential PET-OMat, first guess at the structure, which DFT may not use (8 atoms): 10 s on 4 vCPUs (Intel Xeon).", "The learned potential PET-OMat, screening and relaxations of candidate slabs, 3 runs (at most 112 atoms): from 41 s (1 face) to 3.0 min (12 faces) on 16 vCPUs, summing to 4.6 min.", "r²SCAN relaxation in a fixed cell, 5 runs (cell with vacuum): from 36 s (24 atoms, 60 k-points, 5 steps) to 74 s (48 atoms, 40 k-points, 5 steps) on 16 vCPUs (AMD EPYC), summing to 4.0 min.", "r²SCAN single point, 7 runs: from 18 s (8 atoms, 2,310 k-points) to 82 s (48 atoms, 88 k-points, cell with vacuum) on 16 vCPUs (AMD EPYC), summing to 5.6 min.", "r²SCAN single point, 2 runs (8 atoms): 33 s (2,430 k-points) and 72 s (2,464 k-points) on 4 vCPUs (Intel Xeon 6975P-C).", "r²SCAN single point (16 atoms, 1,232 k-points): 49 s on 16 vCPUs (AMD EPYC).", "Together these used 4.2 vCPU-hours.", "These runs were for 5 cuts of its faces together."]}}